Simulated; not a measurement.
{"formula": "V3Au", "space_group": "Pm-3n", "property": "core-level shift in X-ray photoemission", "of": {"line": "Au 4f", "reference": "gold, in space group 225"}, "method": {"name": "r²SCAN without spin–orbit coupling, with a core electron lifted to the Fermi level on one atom in a supercell of 32 atoms, and the valence electrons relaxed (ΔSCF). Our own script subtracts the reference crystal's result", "program": "VASP 6.6.1", "known_error": "Our only tests on magnets were ten lines of Fe, Co, Ni, NiO, Co₃Sn₂S₂, CuBi₂O₄ and VN (to which r²SCAN gives moments), of which divalent Cu's lay 1.5 eV below the measured one, and the others from 0.7 below to 0.4 above, while in ionic oxides without moments most lines were about 1 eV too high."}, "notes": ["A positive shift is a higher binding energy than the reference's. The initial-state part is from the level's depth in the ground state, and the screening part is positive where the hole is screened less well than in the reference. Satellites, vibrations and surfaces are left out.", "The level's depth is from the crystal's own cell, and the screening part from two runs of the supercell with the same settings, with the hole and without. There the hole's atom is a species of its own, and the others may have softer PAW files.", "The reference was calculated at its measured structure.", "The remaining notes are on the crystal's structure and ground state.", "r²SCAN can give a metal moments that are too large, or that the real one lacks, and can choose the wrong order."], "caution": "The crystal's structure or ground state is in some doubt; see the notes after the results.", "values": {"binding_energy_from_the_fermi_level_eV": 85.14, "binding_energy_shift_eV": 1.14, "initial_state_part_eV": 1.48, "screening_part_eV": -0.34, "counted_from": "the Fermi level", "reference_counted_from": "the Fermi level"}, "structure": {"cell": {"a": 4.884}, "sites": [["V", "6c", 0.25, 0, 0.5], ["Au", "2a", 0, 0, 0]], "relaxed_in": "r²SCAN", "starting_structure": "a calculated one from the Materials Project"}, "ground_state": {"method": "r²SCAN", "program": "our DFT code", "energy_above_hull_meV_per_atom": 0, "magnetic_order": "antiferromagnetic"}, "notes_on_the_results": {"notes": ["The spins were started in the crystal's antiferromagnetic order. The reference, gold, is calculated with no moments allowed, so any shift includes what the moments themselves do.", "The remaining notes are on the crystal's structure and ground state.", "In its magnetic order, a distortion strains the crystal by up to 0.6%, which is averaged out in the structure that is given."]}, "run_times": {"this_property": ["VASP, r²SCAN ground state with its core levels, 2 runs: 14 s (1 atom, 23×23×23 k-mesh) and 19 min (8 atoms, 686 k-points, spin-polarised) on 16 vCPUs (AMD EPYC).", "VASP, r²SCAN ΔSCF core-level binding energy from a ground state and a core-hole run, 2 runs (4×4×4 k-mesh): 2.1 min (27 atoms) and 13 min (32 atoms, spin-polarised) on 16 vCPUs (AMD EPYC).", "Together these used 9.2 vCPU-hours.", "Its runs, timed or not, include those on its reference."]}}